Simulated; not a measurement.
{"reaction": "NbF5(py) → NbF5 + pyridine", "what": "Loss of py from pentafluoro(pyridine)niobium as a neutral molecule, in the gas", "ligands": {"py": "pyridine"}, "about": "Each species is calculated as one uncharged molecule in vacuum, in its lowest form found, whatever its form in a real solid, liquid or vapour. Molecules are chosen to fill series, and some have never been made.", "series": ["Loss of L from NbF5L as a neutral molecule, in the gas"], "method": {"program": "The DFT code, in Gaussian basis sets, with all electrons and scalar relativity (X2C).", "structures": "Shapes, conformers and spins were searched with the learned potential OrbMol-v2. The lowest few of each spin were then relaxed in PBE0-D3(BJ), which also gave the harmonic vibrations. That used x2c-TZVPPall on C and H, and the energies' basis on other atoms.", "energies": "Single points on those structures, each with a search for lower electronic states, in x2c-TZVPPall (quadruple zeta from K on) with added diffuse functions, and with no counterpoise correction. Open shells are unrestricted, and so is a singlet where that lowers it. Each species has the spin that is lowest in ωB97M-V, which is the main method. ωB97M(2) is a double hybrid.", "CCSD(T)": "On restricted Hartree–Fock orbitals, in x2c-TZVPPall, plus MP2's change on going to x2c-QZVPPall with added diffuse functions. Hf to Hg instead have cc-pwCVTZ-PP and cc-pwCVQZ-PP, with core potentials. The valence is correlated, with any shells just under it, and the rest is frozen. It isn't extrapolated to a complete basis.", "thermal_terms": "An ideal gas at 1 bar, of rigid rotors with PBE0-D3(BJ)'s unscaled harmonic vibrations. The entropy of modes under about 100 cm⁻¹ is damped by Grimme's formula. Only one conformer counts, so entropies and free energies of floppy molecules are rough. All the methods share these terms, and the spin–orbit shift.", "charges_and_bond_orders": "Intrinsic charges and spin populations come from the DFT code's own form of intrinsic atomic orbitals, and bond orders are Wiberg–Mayer indices in similar orbitals.", "spin_orbit_coupling": "Its shift is that of self-consistent two-component PBE0, in a triple-zeta basis with spin–orbit core potentials on heavy atoms. A light degenerate radical has its first-order lowering instead, and a free F, Cl or Br atom has its hydride's shift plus that lowering (an atom's from the DFT code's built-in PBE atom)."}, "check_against_measurements": "This reaction counts as unchecked, as the check had too few cases like it. On 25 measured binding enthalpies of neutral ligands (mostly CO on transition metals, and amines and ethers on group 13), ωB97M-V is off by a mean of 13 kJ/mol (12%), and misses the marks that were set beforehand.", "check_of_the_search": "Of 139 random reactions that were searched again, with 2.5 times the effort and other random starts, 0 of 263 species and 2 of 32 saddles came out over 4 kJ/mol lower. The largest fall in a barrier was 41 kJ/mol (13%). The reaction enthalpies moved by a mean of 0.1 kJ/mol (0.04%). That leaves out 1 whose repeat hadn't ended.", "products_less_reactants": {"enthalpy_at_298_K_kJ_per_mol": {"ωB97M-V": 127.2, "PBE0-D3(BJ)": 119.6, "r²SCAN-D4": 122.8, "ωB97M(2)": 131.0, "CCSD(T)": 134.7}, "agreement": "The 5 values agree on its sign. They span 15 kJ/mol, or 12% of ωB97M-V's.", "its_parts_kJ_per_mol": {"ωB97M-V electronic energy": 134.2, "spin–orbit shift": -0.1, "PBE0-D3(BJ) zero-point energy": -6.1, "heating to 298 K": -0.9}, "PBE0-D3(BJ)_entropy_at_298_K_J_per_mol_K": 164, "ωB97M-V_Gibbs_energy_at_1_bar_kJ_per_mol": {"298 K": 78, "500 K": 44, "700 K": 10}, "D3(BJ)_dispersion's_part_of_PBE0's_value_kJ_per_mol": 14.7}, "the_broken_bond_in_PBE0-D3(BJ)": {"ligand": "py", "distances_Å": {"Nb–N": 2.32}, "bond_order": 0.34, "relaxed_force_constant_N_per_m": 118, "ligand's_intrinsic_charge_e": 0.22, "ligand's_Bader_charge_e": 0.15, "electronic_energy_to_part_the_unrelaxed_fragments_kJ_per_mol": 166, "their_relaxation_afterwards_kJ_per_mol": {"the rest": -37, "the ligand": -2}}, "ceilings_on_the_rate": {"method": "A rough ceiling, as no path was searched: the equilibrium constant, times the rate at which the two products would rejoin if every collision of hard spheres 5 Å across did so, and at most kT/h. A barrier to rejoining, a change of spin or the need to line up makes the real rate lower, perhaps by powers of ten. It's the forward rate alone, in the high-pressure limit, so a small molecule at a reactor's pressure can be far slower, and a surface far faster. The rates aren't checked against measurements, and an error of 10 kJ/mol changes one 8-fold at 300 °C. The methods share their entropies, whose error can be tenfold too, and isn't in the spread.", "200 °C": {"log10_of_the_rate_per_s": {"ωB97M-V": 4.4, "PBE0-D3(BJ)": 5.2, "r²SCAN-D4": 4.9, "ωB97M(2)": 3.9, "CCSD(T)": 3.5}, "spread_across_methods_in_powers_of_ten": 1.7, "in_ωB97M-V": {"set_by": "the products' parting", "ΔH_kJ_per_mol": 124, "log10_of_the_prefactor_of_exp(−ΔH/RT)_per_s": 18.1}}, "300 °C": {"log10_of_the_rate_per_s": {"ωB97M-V": 6.8, "PBE0-D3(BJ)": 7.5, "r²SCAN-D4": 7.2, "ωB97M(2)": 6.5, "CCSD(T)": 6.1}, "spread_across_methods_in_powers_of_ten": 1.4, "in_ωB97M-V": {"set_by": "the products' parting", "ΔH_kJ_per_mol": 123, "log10_of_the_prefactor_of_exp(−ΔH/RT)_per_s": 18.0}}, "400 °C": {"log10_of_the_rate_per_s": {"ωB97M-V": 8.5, "PBE0-D3(BJ)": 9.1, "r²SCAN-D4": 8.8, "ωB97M(2)": 8.2, "CCSD(T)": 7.9}, "spread_across_methods_in_powers_of_ten": 1.2, "in_ωB97M-V": {"set_by": "the products' parting", "ΔH_kJ_per_mol": 121, "log10_of_the_prefactor_of_exp(−ΔH/RT)_per_s": 17.9}}}, "species": [{"species": "NbF5(py)", "name": "pentafluoro(pyridine)niobium", "formula": "C5H5F5NNb", "spin": "singlet", "starts_relaxed": {"by the learned potential": 40, "by DFT, until clearly higher": 2}, "in_PBE0-D3(BJ)": {"bonds_to_the_centre": [{"ligand": "F", "count": 4, "distances_Å": {"Nb–F": 1.872}, "bond_order": 0.78, "relaxed_force_constant_N_per_m": 394, "ligand's_intrinsic_charge_e": -0.48}, {"ligand": "F", "count": 1, "distances_Å": {"Nb–F": 1.845}, "bond_order": 0.84, "relaxed_force_constant_N_per_m": 451, "ligand's_intrinsic_charge_e": -0.44}, {"ligand": "py", "count": 1, "distances_Å": {"Nb–N": 2.32}, "bond_order": 0.34, "relaxed_force_constant_N_per_m": 118, "ligand's_intrinsic_charge_e": 0.22}], "angles_degrees": {"F–Nb–F": [88, 89, 99, 162], "F–Nb–N": [81, 180]}, "centre's_charge_e": {"intrinsic": 2.15, "Bader": 3.13}, "dipole_moment_D": 6.82, "highest_filled_level_eV": -8.72, "orbital_gap_eV": 6.15, "zero_point_energy_kJ_per_mol": 270.1, "entropy_at_298_K_J_per_mol_K": 462, "strongest_harmonic_infrared_bands_[cm⁻¹,km/mol]": [[670, 249], [678, 214], [687, 92], [705, 238], [714, 120]], "atoms_Å": "Nb 0.000 0.000 0.000; F -0.125 -0.789 -1.693; F -0.211 -1.691 0.775; F 0.752 1.503 -0.825; F -1.736 0.604 0.161; F 0.666 0.601 1.643; C 2.859 -0.579 -1.337; C 4.162 -1.011 -1.491; C 4.783 -1.649 -0.431; C 4.079 -1.834 0.747; C 2.779 -1.374 0.823; N 2.184 -0.758 -0.200; H 2.329 -0.074 -2.133; H 4.674 -0.844 -2.429; H 5.805 -1.996 -0.520; H 4.523 -2.327 1.600; H 2.185 -1.493 1.719"}}, {"species": "NbF5", "name": "niobium pentafluoride", "formula": "F5Nb", "spin": "singlet", "starts_relaxed": {"by the learned potential": 16, "by DFT, until clearly higher": 3}, "in_PBE0-D3(BJ)": {"bonds_to_the_centre": [{"ligand": "F", "count": 2, "distances_Å": {"Nb–F": 1.863}, "bond_order": 0.81, "relaxed_force_constant_N_per_m": 434, "ligand's_intrinsic_charge_e": -0.47}, {"ligand": "F", "count": 3, "distances_Å": {"Nb–F": 1.83}, "bond_order": 0.88, "relaxed_force_constant_N_per_m": 471, "ligand's_intrinsic_charge_e": -0.42}], "angles_degrees": {"F–Nb–F": [90, 120, 180]}, "centre's_charge_e": {"intrinsic": 2.21, "Bader": 3.12}, "dipole_moment_D": 0.01, "highest_filled_level_eV": -12.27, "orbital_gap_eV": 8.92, "zero_point_energy_kJ_per_mol": 29.9, "entropy_at_298_K_J_per_mol_K": 344, "strongest_harmonic_infrared_bands_[cm⁻¹,km/mol]": [[220, 48], [253, 23], [704, 383], [741, 467]], "atoms_Å": "Nb 0.000 0.000 0.000; F -0.650 0.677 1.609; F 0.649 -0.676 -1.610; F -0.356 -1.701 0.572; F 1.631 0.759 0.338; F -1.276 0.943 -0.912"}}, {"species": "pyridine", "name": "pyridine", "formula": "C5H5N", "smiles": "c1ccncc1", "spin": "singlet"}], "run_times": ["search over shapes, conformers and spins, with the learned potential OrbMol-v2, 3 runs (6 to 17 atoms): 12 to 120 s each on 4 vCPUs (AMD EPYC).", "PBE0-D3(BJ) relaxations and vibrations, in the DFT code (17 atoms): 577 s on 8 vCPUs (AMD EPYC).", "single points in four functionals, with PBE0's charges and bond orders, in the DFT code (17 atoms): 182 s on 8 vCPUs (AMD EPYC).", "PBE0-D3(BJ) relaxations and vibrations, in the DFT code, 2 runs (6 to 11 atoms): 23 to 213 s each on 4 vCPUs (AMD EPYC).", "single points in four functionals, with PBE0's charges and bond orders, in the DFT code, 2 runs (6 to 11 atoms): 39 to 44 s each on 4 vCPUs (AMD EPYC).", "PBE0 single points without and with spin–orbit coupling, in the DFT code (17 atoms): 26 s on 8 vCPUs (AMD EPYC).", "CCSD(T) in a triple-zeta basis, and MP2 in a quadruple-zeta one, in the DFT code (17 atoms): 26 s on one H200.", "PBE0 single points without and with spin–orbit coupling, in the DFT code, 2 runs (6 to 11 atoms): 5 to 7 s each on 4 vCPUs (AMD EPYC).", "CCSD(T) in a triple-zeta basis, and MP2 in a quadruple-zeta one, in the DFT code (6 atoms): 43 s on 8 vCPUs (AMD EPYC).", "CCSD(T) in a triple-zeta basis, and MP2 in a quadruple-zeta one, in the DFT code (11 atoms): 17 s on 16 vCPUs (AMD EPYC).", "PBE0-D3(BJ) single points of the two unrelaxed fragments, in the DFT code (6 atoms): 10 s on 8 vCPUs (AMD EPYC)."]}